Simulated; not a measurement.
{"formula": "PbZrO3", "space_group": "Pbam", "property": "a dopant's or impurity's charge states, levels and formation energy", "of": {"defect": "Li on Pb's site", "site": ["Pb", "4g", 0.2027, 0.1301, 0]}, "series": ["Guests on Pb's site in PbZrO3 (Pbam)", "Li on Pb's site in different crystals"], "results": {"r²SCAN": {"method": {"name": "r²SCAN supercell at one k-point, searched from several starting structures in PBEsol, corrected for its size, and set against HSE06's band edges, with the energies of the states that are stable or nearly so from a larger supercell of 160 atoms", "program": "VASP 6.6.1 for the supercells and the alignment of the band edges, and our DFT code for the host's permittivities, gap in HSE06 and competing phases, with our own scripts for the search, the relaxations and the size correction", "known_error": "As it's run here, 23 levels of single acceptors were 0.20 eV from measured ones on average, or 48% of their mean depth, and mostly too deep. It gave no value for 1 more, which may be the harder ones. The tests of the method as it's run here weren't blind: the calculation, and our rules for which values count, were refined after results on those cases had been seen, though nothing was fitted to them. With earlier builds and no larger supercell, a blind test missed our pass mark on 15 acceptors, whose depths were 0.20 eV from measured ones on average (75% of the mean depth), and mostly too large. Formation energies were checked only for 8 interstitial 3d metals in Si, and were 0.43 eV (16%) from measured ones on average, and mostly too low.", "formation_energies": "They are VASP's, all shifted by under 0.01 eV, which is our DFT code's difference from it on single points at a charge of −1, each with its own elements. That is because VASP's PAW files here are lighter."}, "values": {"host_band_gap_in_HSE06_eV": 3.85, "stable_charges": [1, -1], "further_charges_may_be_stable": true, "transition_levels": [{"charges": "+1/-1", "above_valence_band_eV": 0.46, "below_conduction_band_eV": 3.39}], "formation_energy_with_fermi_level_at_valence_band_top_eV": {"+1": 1.12, "-1": 2.05}, "formation_energy_with_fermi_level_in_mid_gap_eV": 0.12, "growth_for_these_energies": {"favours_the_defect": "most", "chemical_potentials_from_elements_at_0_K_eV": {"Li": -2.71, "Pb": -1.39}, "in_equilibrium_with": ["the phases into which the crystal would decompose, in its place", "O₂ gas at 1000 K and 1 bar", "solid PbO from the Materials Project", "solid Li₂ZrO₃ from the Materials Project", "solid ZrO₂ from the Materials Project"]}}, "bader_charges": {"method": "Bader's partition of r²SCAN's density in our DFT code, on VASP's structures and spins, in units of e. They are usually much smaller than formal charges.", "by_the_cell's_charge": {"+1": {"guest": 0.91, "atom_that_it_replaces": 1.37, "nearest_neighbours": [{"element": "O", "count": 3, "mean_charge": -1.37, "in_the_perfect_crystal": -1.35}]}, "−1": {"guest": 0.91, "atom_that_it_replaces": 1.37, "nearest_neighbours": [{"element": "O", "count": 3, "mean_charge": -1.4, "in_the_perfect_crystal": -1.35}]}}}, "second_code": {"method": "Our DFT code repeated the stable states in r²SCAN as single points on VASP's structures and spins, with its own PAW files and its own energies of the elements. It then searched each for a lower electronic state, with the spin free and the atoms held. The structures, the band edges, any change in a larger supercell and any hydrogen-like estimate are taken from the first calculation, so those aren't checked.", "levels_above_valence_band": {"(+1/−1)": {"VASP_eV": 0.46, "dft_eV": 0.48, "difference_as_percent_of_the_gap": 0.4}}, "formation_energy_from_the_elements_in_mid_gap": {"VASP_eV": -1.2, "dft_eV": -1.2, "difference_as_percent": 0.0}, "search_by_charge": {"+1": "It found no state more than 0.05 eV lower.", "−1": "It found no state more than 0.05 eV lower."}}}, "HSE06": {"method": {"name": "HSE06 supercell at one k-point, with the atoms relaxed from where r²SCAN left them after a search in PBEsol, and corrected for its size, with r²SCAN's changes of energy in a larger supercell of 160 atoms", "program": "Our DFT code, after the semilocal runs in VASP 6.6.1, with our own scripts for the search, the relaxations and the size correction", "known_error": "As it's run here, 22 levels of single acceptors were 0.12 eV from measured ones on average, or 29% of their mean depth. It gave no value for 2 more, which may be the harder ones. The tests of the method as it's run here weren't blind: the calculation, and our rules for which values count, were refined after results on those cases had been seen, though nothing was fitted to them."}, "values": {"host_band_gap_eV": 3.93, "stable_charges": [3, -1], "transition_levels": [{"charges": "+3/-1", "above_valence_band_eV": 0.52, "below_conduction_band_eV": 3.41}]}}, "DD-RSH-CAM": {"method": {"name": "DD-RSH-CAM supercell at one k-point, with the atoms relaxed from where r²SCAN left them after a search in PBEsol, and corrected for its size, with r²SCAN's changes of energy in a larger supercell of 160 atoms", "program": "Our DFT code, after the semilocal runs in VASP 6.6.1, with our own scripts for the search, the relaxations and the size correction", "known_error": "As it's run here, 20 levels of single acceptors were 0.53 eV from measured ones on average, or 122% of their mean depth, and mostly too deep. We count that as a miss. It gave no value for 4 more, which may be the harder ones. The tests of the method as it's run here weren't blind: the calculation, and our rules for which values count, were refined after results on those cases had been seen, though nothing was fitted to them."}, "values": {"host_band_gap_eV": 4.42, "stable_charges": [3, -1], "transition_levels": [{"charges": "+3/-1", "above_valence_band_eV": 0.8, "below_conduction_band_eV": 3.63}]}}}, "formation_energy_from_the_elements_in_mid_gap": {"about": "The guest comes from its element at 0 K, and any atom that it replaces returns to its own, so no compound limits their chemical potentials. The Fermi level is in the middle of HSE06's gap, and each method has its own lowest charge there. The elements have r²SCAN's structures and magnetic orders in each method, but for weak moments and moves worth under 0.05 eV, and any change that r²SCAN found in a larger supercell is added in each. Unless it's noted otherwise, the r²SCAN and rev-vdW-DF2 values are VASP's, shifted by our DFT code's difference from it on single points in r²SCAN. The HSE06 value comes from the same code and supercells as its levels, with no dispersion forces. The rev-vdW-DF2 value comes from single points in VASP on r²SCAN's structures and spins, at each charge within 0.5 eV of the lowest in r²SCAN. HSE06's and rev-vdW-DF2's formation energies haven't been checked against measurements.", "r²SCAN": {"program": "VASP, shifted towards our DFT code", "charge": -1, "energy_eV": -1.2}, "HSE06": {"program": "our DFT code", "charge": -1, "energy_eV": -1.5, "by_charge_with_fermi_level_at_valence_band_top_eV": {"+3": -1.61, "−1": 0.46}}, "rev-vdW-DF2": {"program": "VASP, shifted towards our DFT code", "charge": -1, "energy_eV": -1.19}, "agreement": {"on_the_sign": "they agree", "spread_eV": 0.31, "spread_as_percent_of_the_mean_size": 24}}, "explaining_quantities": {"about": "These are for the first supercell, and the charges that came out stable, except those whose energy is only an estimate. Each functional relaxes from the last one's structure, and stops once it's predicted to gain under 8 meV more (16 in r²SCAN, after its first step), so distances may be a few hundredths of an Å off its own minimum, or still the last one's. One k-point can split bonds that should be equal, by as much as 6% for a soft centre in a narrow gap, and so a splitting of that size doesn't show a real distortion. A guest's move off its site may be false too. Orbitals are Kohn–Sham ones at the supercell's one k-point, which misses the band edges, and count from that functional's own valence-band top with no correction for the cell's charge, so they aren't transition levels. The nearest atoms needn't all be bonded.", "host_band_edges_on_r²SCAN's_structure_with_the_mean_potentials_aligned": {"r²SCAN": {"valence_band_top_eV": 0.0, "conduction_band_bottom_eV": 3.27}, "HSE06": {"valence_band_top_eV": -0.44, "conduction_band_bottom_eV": 3.41}}, "host_static_permittivity_in_r²SCAN_principal_values": [45.6, 101.4, 156.6], "r²SCAN": {"moments_and_shares": "within VASP's atomic spheres", "nearest_atoms_of_the_replaced_atom_Å": {"O": [2.42, 2.45, 2.45, 2.68]}, "by_charge": {"+1": {"nearest_atoms_Å": {"O": [1.97, 2.01], "Zr": [2.94]}, "guest_off_its_site_Å": 0.73, "largest_move_of_a_host_atom_Å": 0.64, "the_cell's_moment_μB": 0, "highest_filled_orbital": {"eV": -0.16, "percent_on_the_guest": 0}, "lowest_empty_orbital": {"eV": 1.23, "percent_on_the_guest": 0}}, "-1": {"nearest_atoms_Å": {"O": [1.96, 1.97, 1.98], "Zr": [2.94]}, "guest_off_its_site_Å": 0.79, "largest_move_of_a_host_atom_Å": 0.1, "the_cell's_moment_μB": 0, "highest_filled_orbital": {"eV": -0.23, "percent_on_the_guest": 0}, "lowest_empty_orbital": {"eV": 3.88, "percent_on_the_guest": 0}}}}, "HSE06": {"moments_and_shares": "Hirshfeld's and Voronoi's, in our DFT code", "nearest_atoms_of_the_replaced_atom_Å": {"O": [2.38, 2.43, 2.43, 2.74]}, "by_charge": {"+3": {"nearest_atoms_Å": {"O": [2.04], "Zr": [2.92]}, "guest_off_its_site_Å": 0.75, "largest_move_of_a_host_atom_Å": 0.74, "the_cell's_moment_μB": 0, "highest_filled_orbital": {"eV": -0.18, "percent_on_the_guest": 0}, "lowest_empty_orbital": {"eV": 2.31, "percent_on_the_guest": 0}}, "-1": {"nearest_atoms_Å": {"O": [1.93, 1.96, 1.97], "Zr": [2.91]}, "guest_off_its_site_Å": 0.81, "largest_move_of_a_host_atom_Å": 0.09, "the_cell's_moment_μB": 0, "highest_filled_orbital": {"eV": -0.31, "percent_on_the_guest": 0}, "lowest_empty_orbital": {"eV": 4.54, "percent_on_the_guest": 0}}}}, "DD-RSH-CAM": {"moments_and_shares": "Hirshfeld's and Voronoi's, in our DFT code", "nearest_atoms_of_the_replaced_atom_Å": {"O": [2.35, 2.39, 2.4]}, "by_charge": {"+3": {"nearest_atoms_Å": {"O": [1.96, 1.97, 2.03]}, "guest_off_its_site_Å": 0.78, "largest_move_of_a_host_atom_Å": 0.75, "the_cell's_moment_μB": 0, "highest_filled_orbital": {"eV": -0.25, "percent_on_the_guest": 0}, "lowest_empty_orbital": {"eV": 3.06, "percent_on_the_guest": 0}}, "-1": {"nearest_atoms_Å": {"O": [1.91, 1.96, 1.96]}, "guest_off_its_site_Å": 0.86, "largest_move_of_a_host_atom_Å": 0.08, "the_cell's_moment_μB": 0, "highest_filled_orbital": {"eV": -0.41, "percent_on_the_guest": 0}, "lowest_empty_orbital": {"eV": 5.01, "percent_on_the_guest": 0}}}}}, "structure": {"host": {"relaxed_in": "r²SCAN", "relaxed_by": "our DFT code", "cell": {"a": 5.916, "b": 11.826, "c": 8.22}, "sites": [["Pb", "4g", 0.2027, 0.1301, 0], ["Pb", "4h", 0.1936, 0.1242, 0.5], ["Zr", "8i", 0.2397, 0.3762, 0.2504], ["O", "4e", 0, 0, 0.2963], ["O", "4f", 0, 0.5, 0.2687], ["O", "4g", 0.1987, 0.9032, 0], ["O", "4h", 0.2235, 0.8446, 0.5], ["O", "8i", 0.0328, 0.2382, 0.2205]], "starting_structure": "a measured one from the Crystallography Open Database"}, "defect_in_r²SCAN": {"supercell_vectors_Å": [[-5.916, 0.0, 8.22], [5.916, 0.0, 8.22], [0.0, 11.826, 0.0]], "the_16_nearest_atoms_from_the_guest_by_charge_Å": {"+1": [["O", -1.81, -0.78, 0.01], ["O", -0.25, 0.72, 1.83], ["O", -0.46, 0.95, -1.71], ["Zr", -2.06, -0.43, -2.05], ["Zr", -2.21, -0.47, 1.97], ["O", 1.17, 2.84, 0.01], ["O", -0.49, -1.9, -2.44], ["O", 0.68, -3.09, 0.02], ["O", -0.7, -1.96, 2.49], ["Zr", 0.87, 2.51, 1.98], ["Zr", 0.83, 2.47, -2.05], ["O", 2.52, 1.13, -1.88], ["Pb", -2.35, 2.48, -0.04], ["O", 2.71, 1.31, 1.86], ["O", 2.02, -1.55, 2.58], ["Pb", 0.4, -0.43, 3.72]], "-1": [["O", -0.36, 0.82, 1.75], ["O", -0.36, 0.82, -1.76], ["O", -1.79, -0.83, 0.0], ["Zr", -2.06, -0.51, 2.03], ["Zr", -2.06, -0.5, -2.04], ["O", 1.26, 2.8, -0.01], ["O", -0.58, -2.01, 2.46], ["O", -0.57, -2.01, -2.46], ["O", 0.65, -3.17, 0.0], ["Zr", 0.85, 2.43, 2.02], ["Zr", 0.85, 2.43, -2.03], ["Pb", -2.32, 2.41, -0.01], ["O", 2.64, 1.16, -1.88], ["O", 2.64, 1.17, 1.88], ["O", 2.43, -1.99, 2.26], ["O", 2.43, -1.99, -2.27]]}}}, "notes": {"on all the methods": ["The perfect crystal gains by a distortion that a defect or a carrier set off in another calculation, so it is probably unstable at 0 K. These numbers count from the undistorted form, and a state whose cell has taken up that distortion comes out too low.", "Charges from +3 to −1 were calculated, in a supercell of 80 atoms whose images lie 10.1 Å apart. There, at one mean-value k-point, away from Γ, VASP relaxed 82 defect structures with PBEsol, and then, with r²SCAN, the best at each charge that the defect held. A relaxation stops, often at its first step in the second functional, once it is predicted to gain under 4 meV more in the first or 8 meV in the second (16 after its first step), and that gain is counted. One that runs out of steps may have up to 50 meV left. The size correction (after Kumagai and Oba) uses a static permittivity of 46 to 157 by axis. Of the structures in PBEsol, 28 began from random distortions on the reported site, at charges of +3, +1 and −1, and 17 of these came to no usable end. Where PBEsol left other forms near the best there, the lowest few were relaxed in r²SCAN too. Last, at +1, 16 in PBEsol began with two of the host's O atoms joined. That stage, with its finds carried to nearby charges, lowered the first supercell's own state by 1.17 eV at +3, 1.12 eV at +2 and 1.05 eV at +1. Each of two sites of Pb had its own search through the charges. The numbers here are for the site Pb1, on which the defect costs least in r²SCAN, to within 0.05 eV, at a charge of 0.", "The levels on the other site are only for information, and are from r²SCAN's energies in the first supercell, counted from HSE06's valence-band top. On Pb2 it costs 0.07 eV more in mid-gap, and has (0/−1) at 0.37 eV.", "Only the nearest neighbours are listed, so longer bonds may be left out.", "An element's sites are numbered in the order in which the structure lists them.", "Every value leaves out spin–orbit coupling, which in r²SCAN narrows the host's gap by 0.29 eV (9%).", "The host was relaxed with its symmetry kept. On a coarser k-mesh that both codes took, VASP's gap with the supercell's PAW files differs from our DFT code's in HSE06 by +0.016 eV (+0.4%), and in DD-RSH-CAM by +0.048 eV (+1.1%). The conduction-band bottom is set by our DFT code's gap, so depths below it from VASP's cells would change by as much against VASP's own.", "DD-RSH-CAM's share of exact exchange comes from the electronic permittivity in r²SCAN, and wasn't made self-consistent. Fitted to the screening in the random-phase approximation on r²SCAN's bands, its inverse range is 1.36 Å⁻¹.", "The search can still miss a lower structure. In 91 settled defects of a random sample, twelve further random starting structures at each charge that they held lowered the least energy at some Fermi level by over 0.1 eV in 11, in r²SCAN's first supercell. The median of those falls was 0.4 eV (17% of the gap), and the largest 1.9 eV. Counting unstable charges too, 27 of 424 states fell by over 0.1 eV. This record's values include no such further random structures.", "To scale any error here, 0.1 eV is 2.6% of this crystal's gap in HSE06. The tests and other runs of ours that the methods' notes cite mostly used earlier builds of the programs."], "on r²SCAN": ["Aligned by the mean electrostatic potential, HSE06's valence-band top lies 0.45 eV below r²SCAN's, and its conduction-band bottom 0.14 eV above r²SCAN's, whose gap is 3.27 eV with the supercell's settings. Unless it is said below, a deep level stays put while those edges move, so its depth changes by that edge's shift.", "With r²SCAN, VASP also relaxed the states that are stable or nearly so in a larger supercell, of 160 atoms whose images lie 14.4 Å apart, and corrected them likewise. That changed their energies by +0.04 eV at +1, +0.02 eV at 0 with the hole trapped and +0.01 eV at −1. The results include those changes, while the structures and the relaxation that follows a capture are the first cell's. Any other charge takes the change of the nearest one that was repeated without a trapped carrier. Counting from the valence-band top, the first cell alone gave (+1/−1) at 0.48 eV.", "The level (+1/−1) takes more than one electron at once (negative U), and there the charge 0 lies 0.12 eV higher with its hole self-trapped (and its self-interaction taken out).", "At a charge of −1, it has 3 O at 1.97 Å, where Pb had 4 O at 2.41 to 2.68 Å (of which 1 O is now 3.24 Å away), and lies 0.8 Å off the site. At a charge of +1, it has 3 O at 1.97 to 2.01 Å, where Pb had 4 O at 2.41 to 2.68 Å (of which 1 O is now 3.17 Å away), and lies 0.7 Å off the site.", "These energies put the crystal 34 meV per atom above its competing phases of other formulas, so it is taken as level with them, which narrows the chemical potentials' range or fixes them.", "The following capture's numbers are only for information, and aren't settled, since one of its two states is never stable. At a charge of 0 the defect can capture an electron from the conduction-band bottom, which frees 3.51 eV. The atoms then move, by 4.2 amu^½ Å in mass-weighted distance, and give 0.92 eV to phonons, so the emission peaks at 2.59 eV. Of that relaxation, 0.26 eV is the correction for the cell's size, mostly for the ions' polarisation beyond it. The motion and its forces are only those within the cell. By the forces that set off that motion, the phonons' mean energy is 51 meV, and so the Huang–Rhys factor is 18. That makes the band 0.51 eV wide at half its height in the cold, and 0.59 eV at 300 K. The two states' parabolas cross 1.8 eV up, which is the classical barrier to capture without light. Any error in HSE06's gap passes into these energies. This capture is at the level (0/−1), 0.35 eV above the valence-band top and 3.51 eV below the conduction-band bottom. That isn't among the levels above, since the state at a charge of 0 misses being stable by 0.12 eV where it comes nearest. In that state the hole traps itself. 29% of its orbital is on one Pb, with 49% in all on three O nearby. The Pb's 3 bonds to O, of 2.40 to 2.46 Å, shorten by between 0.11 and 0.16 Å. The Pb moves 0.18 Å relative to those neighbours.", "These further numbers aren't settled. A state at a charge of +3 isn't counted, since this method can't put a further, loosely held hole on the same footing as the trapped first one. If it is counted, then by r²SCAN's own states, at +3, +2, +1 and −1, without the trapped one, (+3/−1) lies 0.58 eV above the valence-band top.", "With the Fermi level at the valence-band top, the formation energy is 1.70 eV at a charge of 0. By these runs that charge is never stable.", "O₂ is taken as no richer than at 1000 K and 1 bar, and all else is at 0 K. With the Fermi level less than 1.80 eV below the conduction-band bottom its energy is below zero, so it would form until it had pushed the Fermi level back.", "In such a compound of Pb, HSE06's gap may be too wide as well as too narrow, and the levels' depths err with it. The edges' error also passes into the formation energies of charged states, and of those with a shallow or localised carrier.", "The chemical potentials rest on energies at 0 K in r²SCAN, by our DFT code, of the elements, the host and any competing phases, each relaxed within its symmetry and searched for lower magnetic states in small cells. Those phases were picked from lists of known and predicted crystals by earlier calculations and learned potentials' estimates, so one may have been missed. Unmeasured cells that seem to be only the host with a little of the guest weren't counted.", "Between the charges +1 and −1 this Li's Bader charge changes by only 0.01 e, so the carriers that make that difference probably lie mostly on the host's atoms.", "This Li has no valence electron left to give once the defect's charge is −1, so at +1 the further holes are on the host's atoms."], "on HSE06": ["Our DFT code then relaxed the perfect cell and five of the defect's structures in HSE06, on the same lattice. The perfect cell's atoms moved by up to 0.05 Å, which gained 0.07 eV, and the defect's structures were given the same moves beforehand. The valence-band top and the gap of 3.92 eV are HSE06's by our DFT code for the crystal's own cell, whose atoms were relaxed likewise, but on a k-mesh and with its symmetry kept. That widened the gap by 0.07 eV.", "At each structure's end our DFT code searched for a lower electronic state, with the net spin free. The atoms were held in that search, so it can miss a state that is lower only once they have moved. For the states that count it found none more than 0.03 eV lower.", "With r²SCAN, VASP also relaxed the states that are stable or nearly so in a larger supercell, of 160 atoms whose images lie 14.4 Å apart, and corrected them likewise. That changed their energies by +0.04 eV at +1, +0.02 eV at 0 and +0.01 eV at −1. HSE06 wasn't run in that cell, and its energies at those charges are given the same changes. Any other charge takes the change of the nearest one that was repeated without a trapped carrier. Where its own hole is spread and not trapped, that state takes the change of the one without it.", "As the Fermi level rises through the gap, the defect's charge goes from +3 to −1. (+3/−1) lies 0.52 eV above the valence-band top and 3.41 eV below the conduction-band bottom. It takes more than one electron at once (negative U), and there the charge +2 lies 0.52 eV higher, +1 lies 0.26 eV higher and 0 lies 0.39 eV higher.", "Counting from the valence-band top, the study from r²SCAN's energies, in HSE06's gap of 3.85 eV on r²SCAN's structure, has (+1/−1) at 0.46 eV.", "At a charge of −1, it has 3 O at 1.93 to 1.97 Å, where Pb had 4 O at 2.37 to 2.74 Å (of which 1 O is now 3.32 Å away), and lies 0.8 Å off the site.", "At a charge of +1 it can rearrange, but the best such structure that was found misses being stable by 0.26 eV where it comes nearest: it has 3 O at 1.93 to 2.00 Å, where Pb had 4 O at 2.37 to 2.74 Å (of which 1 O is now 3.28 Å away), and lies 0.7 Å off the site.", "The defect's own relaxation in HSE06 gained 0.08 eV at +3, 0.06 eV at +2, 0.05 eV at +1, 0.02 eV at 0 and 0.02 eV at −1.", "In such a compound of Pb, HSE06's gap may be too wide as well as too narrow, and the levels' depths err with it.", "This Li has no valence electron left to give once the defect's charge is −1, so at +3 the further holes are on the host's atoms."], "on DD-RSH-CAM": ["Our DFT code then relaxed the perfect cell and five of the defect's structures in DD-RSH-CAM, on the same lattice. The perfect cell's atoms moved by up to 0.17 Å, which gained 0.35 eV, and the defect's structures were given the same moves beforehand. The valence-band top and the gap of 4.42 eV are DD-RSH-CAM's by our DFT code for the crystal's own cell, whose atoms were relaxed likewise, but on a k-mesh and with its symmetry kept. That widened the gap by 0.08 eV. DD-RSH-CAM's share of exact exchange falls from 100% at short range to 18% at long range, which is the inverse of the crystal's electronic permittivity, and is half way between at 0.4 Å. Where a band edge is made of d levels whose shell isn't full, DD-RSH-CAM's gap can be far too wide: by 1 to 3 eV in the monoxides from MnO to NiO (Liu et al., 2020, J. Phys.: Condens. Matter 32, 015502). In our tests it is 0.7 eV too wide in TiO₂, whose shell is empty, and in LiCoO₂, whose cobalt has no moment, it is 6.5 eV where HSE06 gives 4.2.", "At each structure's end our DFT code searched for a lower electronic state, with the net spin free. The atoms were held in that search, so it can miss a state that is lower only once they have moved. For the states that count it found none more than 0.03 eV lower.", "With r²SCAN, VASP also relaxed the states that are stable or nearly so in a larger supercell, of 160 atoms whose images lie 14.4 Å apart, and corrected them likewise. That changed their energies by +0.04 eV at +1, +0.02 eV at 0 and +0.01 eV at −1. DD-RSH-CAM wasn't run in that cell, and its energies at those charges are given the same changes. Any other charge takes the change of the nearest one that was repeated without a trapped carrier. Where its own hole is spread and not trapped, that state takes the change of the one without it.", "As the Fermi level rises through the gap, the defect's charge goes from +3 to −1. (+3/−1) lies 0.80 eV above the valence-band top and 3.63 eV below the conduction-band bottom. It takes more than one electron at once (negative U), and there the charge +2 lies 0.47 eV higher, +1 lies 0.28 eV higher and 0 lies 0.38 eV higher.", "Counting from the valence-band top, the study from r²SCAN's energies, in HSE06's gap of 3.9 eV, has (+1/−1) at 0.46 eV. That puts (+1/−1) 3.39 eV below HSE06's conduction-band bottom.", "At a charge of −1, it has 3 O at 1.91 to 1.96 Å, where Pb had 3 O at 2.34 to 2.39 Å, and lies 0.9 Å off the site. At a charge of +3, it has 3 O at 1.96 to 2.03 Å, where Pb had 3 O at 2.34 to 2.39 Å, and lies 0.8 Å off the site, and 4 O atoms have moved 0.7 to 0.8 Å off their sites.", "The defect's own relaxation in DD-RSH-CAM gained 0.38 eV at +3, 0.32 eV at +2, 0.23 eV at +1, 0.18 eV at 0 and 0.05 eV at −1.", "The following capture's numbers are only for information, and aren't settled, since one of its two states isn't counted as stable. At a charge of 0 the defect can capture an electron from the conduction-band bottom, which frees 4.01 eV. The atoms then move, by 6.5 amu^½ Å in mass-weighted distance, and give 1.17 eV to phonons, so the emission peaks at 2.84 eV. Of that relaxation, 0.27 eV is the correction for the cell's size, mostly for the ions' polarisation beyond it. The motion and its forces are only those within the cell. By the forces that set off that motion, the phonons' mean energy is 50 meV, and so the Huang–Rhys factor is 23. That makes the band 0.57 eV wide at half its height in the cold, and 0.66 eV at 300 K. The two states' parabolas cross 1.7 eV up, which is the classical barrier to capture without light. Any error in DD-RSH-CAM's gap passes into these energies. This capture is at the level (0/−1), 0.41 eV above the valence-band top and 4.01 eV below the conduction-band bottom. That isn't among the levels above, since the state at a charge of 0 misses being stable by 0.38 eV where it comes nearest.", "This Li has no valence electron left to give once the defect's charge is −1, so at +3 the further holes are on the host's atoms."]}, "run_times": ["HSE06 single point, with a search for lower states, in our DFT code (80 atoms): 444 s on 8 vCPUs (AMD EPYC).", "HSE06 relaxation, with a search for lower states, in our DFT code, 6 runs (80 atoms): 571 to 2,250 s each on 8 vCPUs (AMD EPYC, Intel Xeon).", "HSE06 band edges of the host in our DFT code (40 atoms): 43 s on 16 vCPUs (AMD EPYC).", "HSE06 relaxation of the host's own cell in our DFT code (40 atoms): 519 s on 8 vCPUs (Intel Xeon).", "HSE06 band edges of the host in our DFT code (40 atoms): 272 s on 8 vCPUs (Intel Xeon).", "DD-RSH-CAM single point, with a search for lower states, in our DFT code, 2 runs (80 atoms): 319 to 1,332 s each on 8 vCPUs (AMD EPYC, Intel Xeon).", "DD-RSH-CAM relaxation, with a search for lower states, in our DFT code, 7 runs (80 atoms): 1,137 to 9,824 s each on 8 vCPUs (AMD EPYC, Intel Xeon).", "DD-RSH-CAM band edges of the host in our DFT code (40 atoms): 105 s on 16 vCPUs (AMD EPYC).", "DD-RSH-CAM relaxation of the host's own cell in our DFT code (40 atoms): 431 s on 8 vCPUs (AMD EPYC).", "DD-RSH-CAM band edges of the host in our DFT code (40 atoms): 444 s on 8 vCPUs (Intel Xeon).", "HSE06 single point of a reference in our DFT code, 2 runs (1 atoms): 10 to 18 s each on 8 vCPUs (AMD EPYC).", "r²SCAN single point, with a search for lower states, in our DFT code, 3 runs (80 atoms): 58 to 147 s each on 8 vCPUs (AMD EPYC, Intel Xeon).", "r²SCAN single point of a reference in our DFT code, 2 runs (1 atoms): 3 to 4 s each on 8 vCPUs (AMD EPYC)."]}